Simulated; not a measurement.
{"formula": "Ba3BiP", "space_group": "Pnma", "property": "electric field gradients and quadrupole couplings", "method": {"name": "r²SCAN+rVV10", "program": "dft", "known_error": "In our tests on 74 crystals, 83 quadrupole couplings of various elements lay typically 10% from the measured ones, and within 25% four times in five, though small ones can be far off."}, "notes": ["The gradients are for atoms at rest. Vzz is the tensor's principal value of largest size. A coupling is the size of eQVzz/h, for the isotope's tabulated quadrupole moment Q (Stone, IAEA, INDC(NDS)-0833, 2021, and for Bi arXiv:2503.19488). A site's number counts its element's sites in the structure's order. The gradients are calculated with harder PAW data than usual, which can change the gradients at elements other than Bi by about a tenth.", "Spin–orbit coupling is left out, which can move the gradients at and beside Bi. In our tests it moved some heavy elements' by next to nothing, and Bi's in Bi₂Se₃ by over half."], "caution": "Some of these results are doubtful; see the notes after them.", "values": {"sites": {"Ba1": {"Vzz_1e21_V_per_m2": -17.2, "asymmetry": 0.8, "isotope": "137Ba", "quadrupole_coupling_size_MHz": 98.0, "highest_NQR_line_MHz": 54.0}, "Ba2": {"Vzz_1e21_V_per_m2": -17.7, "asymmetry": 0.08, "isotope": "137Ba", "quadrupole_coupling_size_MHz": 101, "highest_NQR_line_MHz": 50.6}, "Bi": {"Vzz_1e21_V_per_m2": -11.8, "asymmetry": 0.04, "Vzz_axis": "at 16° to its shortest bond (to Ba)", "isotope": "209Bi", "quadrupole_coupling_size_MHz": 120, "highest_NQR_line_MHz": 20.0}, "P": {"Vzz_1e21_V_per_m2": 1.28, "asymmetry": 0.58}}}, "structure": {"cell": {"a": 8.824, "b": 11.883, "c": 8.239}, "sites": [["Ba", "4c", 0.0473, 0.25, 0.1125], ["Ba", "8d", 0.1937, 0.0573, 0.6896], ["Bi", "4c", 0.427, 0.25, 0.9758], ["P", "4a", 0, 0, 0]], "relaxed_in": "r²SCAN+rVV10", "starting_structure": "a guess, made by putting other elements into another crystal's structure, and relaxing or resizing it with learned potentials"}, "ground_state": {"method": "r²SCAN+rVV10", "program": "dft", "energy_above_hull_meV_per_atom": 0, "magnetic_order": "none"}, "notes_on_the_results": {"notes": ["Among the atoms of Bi, Vzz lies along 2 different directions.", "By Löwdin's projections, Bi's p orbital along the axis of Vzz holds 1.33 electrons, and the two across it 1.33 each on average. These counts move charge from anions to cations, so they compare only between sites with like neighbours, and to about 0.03 electron. In our tests an imbalance of under 0.2 electron followed the gradient poorly.", "Where the asymmetry is near 1, Vzz's sign and axis say little.", "The remaining notes are on the crystal's structure and ground state.", "Learned potentials relaxed some other structures of this formula and put them higher, and DFT didn't calculate them, so one may still be lower.", "Spin–orbit coupling narrows the gap in r²SCAN+rVV10 little, if at all. In our tests on such compounds of Pb, Bi or Po, that gap was typically 20 to 30% narrower than HSE06's, which may itself be too wide."]}, "run_times": {"this_property": ["r²SCAN+rVV10 single point with electric field gradients (20 atoms, 54 k-points, 800 eV cutoff): 55 s on 16 vCPUs (AMD EPYC).", "r²SCAN+rVV10 single point (20 atoms, 54 k-points): 24 s on 16 vCPUs (AMD EPYC).", "Together these used 21 vCPU-minutes."]}}